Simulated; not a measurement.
{"formula": "NH4F", "space_group": "P6_3mc", "property": "effective masses", "method": {"name": "r²SCAN+rVV10 without spin–orbit coupling or phonons, as the bare bands' conductivity masses, averaged over each edge's carriers at 300 K", "program": "The DFT code and BoltzTraP2 26.3.1"}, "notes": ["A carrier's mass is the harmonic mean over directions.", "The distance to the next band is the least at one k-point, among the states within 0.1 eV of the edge.", "The remaining notes are on the crystal's structure and ground state.", "A real form can lie above another if it is made at high pressure or temperature. DFT can also misrank two forms, as r²SCAN puts rutile above anatase, and hcp Co above bcc.", "In a crystal of molecules, the gap in r²SCAN+rVV10 was typically 35 to 45% narrower than by G₀W₀ in our tests."], "caution": "Some of these results are doubtful; see the notes after them.", "structure": {"cell": {"a": 4.42, "c": 7.123}, "sites": [["N", "2b", "1/3", "2/3", 0], ["H", "2b", "1/3", "2/3", 0.1462], ["H", "6c", 0.4617, 0.5383, 0.9517], ["F", "2b", "1/3", "2/3", 0.3781]], "relaxed_in": "r²SCAN+rVV10", "starting_structure": "a measured one, of the deuterated compound, from the Crystallography Open Database"}, "values": {"electron_mass_mₑ": 0.64, "electron_density_of_states_mass_mₑ": 0.64, "effective_density_of_conduction_states_at_300_K_per_cm3": 1.3e+19, "conduction_bottom_at": "Γ", "distance_to_the_next_conduction_band_eV": 2.27, "hole_mass_mₑ": 10, "hole_masses_by_direction_mₑ": {"in the ab plane": 15, "along c": 6.2}, "hole_density_of_states_mass_mₑ": 16, "effective_density_of_valence_states_at_300_K_per_cm3": 1.6e+21, "valence_top_at": "K", "distance_to_the_next_valence_band_eV": 0.0}, "ground_state": {"method": "r²SCAN+rVV10", "program": "dft", "energy_above_hull_meV_per_atom": 11, "magnetic_order": "none"}, "notes_on_the_results": {"notes": ["The remaining notes are on the crystal's structure and ground state.", "The crystal lies 11 meV per atom above another structure of this formula, one from our own calculations in space group P-43m."], "on_the_method": {"known_error": "We have no test on crystals of molecules or on bands as narrow as its holes', whose masses depend strongly on the functional, and whose real carriers often hop as small polarons."}}, "run_times": {"this_property": ["r²SCAN+rVV10 single point with band energies, 2 runs (12 atoms, 100 k-points): 13 s (bands at 56 k-points) and 13 s (bands at 54 k-points) on 4 vCPUs (Intel Xeon).", "r²SCAN+rVV10 single point with band energies, 3 runs (12 atoms, 100 k-points): from 6 s (bands at 320 k-points) to 9 s (bands at 135 k-points) on 16 vCPUs (Intel Xeon), summing to 22 s.", "BoltzTraP2, band interpolation and Boltzmann transport (12 atoms, 6 bands, 205 irreducible k-points): 7 s on 4 vCPUs (AMD EPYC).", "Together these used 8.1 vCPU-minutes."]}}